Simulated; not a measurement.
{"formula": "HfNb3C4", "space_group": "Cmmm", "property": "orbital make-up of the electronic states", "method": {"name": "r²SCAN, with Löwdin's projections of the states", "program": "our DFT code", "known_error": "In our tests on 61 crystals, our DFT code and VASP agreed within 0.05 eV on a centre and 1 point on a share nine times in ten, but another choice of orbitals often changes a share by 10 to 60% of itself, and typically moves a centre by 0.1 eV, or by 0.3 for an early metal's d and 0.7 for a metal's p."}, "notes": ["Our DFT code projects the states on free atoms' orbitals, made orthogonal by Löwdin's method, and our own script averages over energy, so counts and shares are approximate.", "A shell's centre is the mean energy of the middle 80% of its filled states, over all its element's atoms, and its marks are the means around their 10% and 90% points. Its count includes its share of the bonds, so a formally empty shell has one too.", "Energies are from the Fermi level, and states are counted down to −17 eV. A shell may have gaps between its marks, so its centre is a mean and needn't be a level. Weight in a distant band can pull a mark far out, and the centre too.", "Densities of states are of both spins, and are converged to about 5%, except beside narrow peaks and in dips. Those at the Fermi level are averaged over about 0.1 eV, so beside a steep edge they take in its tail.", "The rest of the states lies in shells that aren't named, such as most elements' outer s, or in no orbital, as between the atoms. Most metals' empty p shells aren't projected on, so their neighbours' counts and shares take in part of that weight.", "These states are calculated without spin–orbit coupling, which would split Hf 5d."], "values": {"filled_shells": {"Hf 5d": {"electrons_per_atom": 2.9, "centre_eV": null, "lower_mark_eV": null, "upper_mark_eV": -1.8}, "Nb 4d": {"electrons_per_atom": 3.8, "centre_eV": null, "lower_mark_eV": null, "upper_mark_eV": -1.1}, "C 2p": {"electrons_per_atom": 3.3, "centre_eV": -4.24, "lower_mark_eV": -6.1, "upper_mark_eV": -1.8}}, "states_at_the_fermi_level_per_eV_per_atom": 0.35, "mean_states_per_eV_per_atom_in_ranges_from_the_fermi_level": {"−1.5 to 0 eV": 0.25, "−0.3 to 0 eV": 0.29, "0 to 0.3 eV": 0.35, "0 to 1.5 eV": 0.4}, "shares_at_the_fermi_level_percent": {"Nb 4d": 62, "C 2p": 26, "Hf 5d": 8, "the rest": 4}, "states_at_the_fermi_level_per_eV_per_atom_of_its_element": {"Hf 5d": 0.21, "Nb 4d": 0.58, "C 2p": 0.18}}, "structure": {"cell": {"a": 6.396, "b": 9.024, "c": 3.194}, "sites": [["Hf", "2a", 0, 0, 0], ["Nb", "2b", 0.5, 0, 0], ["Nb", "4f", 0.25, 0.25, 0.5], ["C", "4h", 0.2541, 0, 0.5], ["C", "4i", 0, 0.2522, 0]], "relaxed_in": "r²SCAN", "starting_structure": "a calculated one from the Alexandria database"}, "ground_state": {"method": "r²SCAN", "program": "our DFT code", "energy_above_hull_meV_per_atom": 2, "magnetic_order": "none"}, "notes_on_the_results": {"notes": ["Part of Hf 5d lies far down, among the s bands, which pull its lower mark down to −11.6 eV, and can pull its centre too, which comes out at −4.91 eV, so neither is given as a value.", "Part of Nb 4d lies far down, among the s bands, which pull its lower mark down to −10.1 eV, and can pull its centre too, which comes out at −4.52 eV, so neither is given as a value.", "Within 1.5 eV of the Fermi level the density of states, per eV and atom and averaged over about 0.1 eV, is highest (0.56) at the upper end of that range. Within 1.5 eV of the Fermi level it is lowest (0.13) at the lower end of that range."]}, "run_times": {"this_property": ["Our DFT code, r²SCAN single point with density of states (8 atoms, 539 k-points, 3,549-point k-mesh for the density of states): 17 s on 16 vCPUs (AMD EPYC)."]}}